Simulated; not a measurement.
{"formula": "Y3CoSi3", "space_group": "C2/m", "property": "relaxed structure and formation energy", "method": {"name": "r²SCAN", "program": "dft", "known_error": "On magnetic metals in our tests, it missed measured formation enthalpies by 0.08 eV per atom and volumes by 2% on average. Its competing phases and elements may have used any of our builds. Put on one zero, their energies agreed within 0.13 meV per atom in nine of ten, but about one magnetic run in fifty ended in another state."}, "notes": ["A learned potential took the relaxation's first steps, and DFT finished it. No distortion of lower symmetry was looked for, except any that an order of spins or orbitals brings, so the crystal may be unstable against one.", "The hull is built from a list of measured and predicted phases of these elements, in the same method. Most of those were relaxed by a learned potential and then loosely by DFT, which in a few left the potential's cell as it was.", "In our tests the cohesive energies of 22 transition metals missed by 0.4 eV per atom on average, and a compound carries its elements' errors in proportion.", "The states at the Fermi level are averaged over about 0.1 eV.", "A label such as Y1 counts that element's sites, in the structure's order.", "The formation energy is relative to hcp Y (ferromagnetic in r²SCAN, unlike the real metal; the moments lower that metal by about 40 meV per Y atom), ferromagnetic fcc Co (lower in r²SCAN than its usual form) and diamond Si.", "Our list of phases has no other structure of this formula, so none was compared.", "r²SCAN puts the magnetic metals Cr, Fe and Co too low in energy beside many of their compounds, so one that has been made can seem unstable, most of all where that element is among its competing phases. In our tests, the formation energies of CoSb, Co₂P, Zr₂Co, HfCo₂, FeGe, FeSi and Cr₃Si lay about 0.1 to 0.2 eV per atom above measured ones, but those of Pt's alloys with Cr or Fe (CrPt₃, FePt, FePt₃ and Fe₃Pt) lay about as far below.", "r²SCAN can give a metal moments that are too large, or that the real one lacks, and can choose the wrong order."], "structure": {"cell": {"a": 10.465, "b": 4.187, "c": 13.505, "beta": 110.97}, "sites": [["Y", "4i", 0.028, 0, 0.3814], ["Y", "4i", 0.1023, 0, 0.9206], ["Y", "4i", 0.2478, 0, 0.2273], ["Co", "4i", 0.2526, 0, 0.5872], ["Si", "4i", 0.3558, 0, 0.4556], ["Si", "4i", 0.3893, 0, 0.9235], ["Si", "4i", 0.4448, 0, 0.7587]], "relaxed_in": "r²SCAN", "before_relaxation": {"source": "a calculated one from the Open Quantum Materials Database", "space_group": "C2/m", "cell": {"a": 10.513, "b": 4.17, "c": 13.499, "beta": 111.04}, "sites": [["Y", "4i", 0.0237, 0, 0.3796], ["Y", "4i", 0.1015, 0, 0.9197], ["Y", "4i", 0.2462, 0, 0.229], ["Co", "4i", 0.2539, 0, 0.5825], ["Si", "4i", 0.3581, 0, 0.4557], ["Si", "4i", 0.3863, 0, 0.9235], ["Si", "4i", 0.4477, 0, 0.7581]]}}, "values": {"formation_energy_eV_per_atom": -0.806, "energy_above_hull_meV_per_atom": 11, "cohesive_energy_eV_per_atom": 5.25, "band_gap_eV": 0.0, "states_at_fermi_level_per_eV_per_atom": 0.51, "unenhanced_sommerfeld_coefficient_mJ_per_K2_per_mol_of_atoms": 1.21, "density_g_per_cm3": 4.93, "volume_Å3_per_atom": 19.73, "magnetic_order": "antiferromagnetic", "kind_of_order_is_decided_in_this_method": true, "net_moment_μB_per_formula_unit": 0.0, "dimensions_of_bonding": 3, "is_polar": false, "nearest_neighbours_Å": {"Co–Si": 2.35, "Si–Si": 2.49, "Y–Si": 2.88}, "neighbours": {"Y1": "7 Si at 2.90 to 3.21 Å, 4 Co (1 at 2.93, 2 at 3.02 and 1 at 3.11 Å) and 4 Y (1 at 3.46, 2 at 3.60 and 1 at 3.61 Å)", "Y2": "7 Si at 2.95 to 3.07 Å and 8 Y at 3.49 to 3.87 Å", "Y3": "6 Si at 2.88 to 3.15 Å, 2 Co at 3.27 Å and 6 Y (1 at 3.49, 2 at 3.60 and 3 at 3.61 Å)", "Co": "4 Si (2 at 2.35, 1 at 2.39 and 1 at 2.47 Å), 6 Y at 2.93 to 3.27 Å and 2 Co at 3.14 Å", "Si1": "3 Co (2 at 2.35 and 1 at 2.39 Å), 1 Si at 2.82 Å and 6 Y at 2.88 to 3.21 Å", "Si2": "2 Si at 2.49 Å (107° apart) and 7 Y at 2.91 to 3.07 Å", "Si3": "1 Co at 2.47 Å, 1 Si at 2.49 Å (Co–Si–Si 118°) and 7 Y at 2.90 to 3.15 Å"}, "lowest_mixture_of_other_formulas": [{"formula": "YSi", "space_group": "Cmcm", "share_of_atoms": 0.357, "formation_energy_eV_per_atom": -0.9, "structure_is_from": "the Materials Project"}, {"formula": "YCo2Si2", "space_group": "I4/mmm", "share_of_atoms": 0.357, "formation_energy_eV_per_atom": -0.76, "structure_is_from": "the Materials Project"}, {"formula": "Y5Si3", "space_group": "P6_3/mcm", "share_of_atoms": 0.286, "formation_energy_eV_per_atom": -0.784, "structure_is_from": "the Materials Project"}], "energy_above_that_mixture_meV_per_atom": 11}, "notes_on_the_results": {"notes": ["The relaxed crystal is itself among the listed phases, one built by analogy with a form of Er₃CoSi₃."]}, "run_times": {"relaxation_and_ground_state": ["The learned potential PET-OMat, first guess at the structure, which DFT may not use (14 atoms): 9 s on 4 vCPUs (AMD EPYC).", "r²SCAN single point (14 atoms, 36 k-points, spin-polarised): 24 s on 4 vCPUs (AMD EPYC).", "r²SCAN single point, 17 runs: from 7 s (14 atoms, 200 k-points, light settings) to 84 s (28 atoms, 168 k-points, spin-polarised) on 16 vCPUs (AMD EPYC), summing to 11 min.", "r²SCAN relaxation, 2 runs (spin-polarised): 40 s (14 atoms, 144 k-points, 6 steps) and 42 s (28 atoms, 72 k-points, 5 steps) on 16 vCPUs (AMD EPYC).", "r²SCAN single point with band energies (28 atoms, 168 k-points, bands at 137 k-points, spin-polarised): 2.0 min on 16 vCPUs (AMD EPYC).", "Together these used 3.9 vCPU-hours."]}}